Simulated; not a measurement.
{"formula": "RbSnSbI6", "space_group": "P312", "property": "electric field gradients and quadrupole couplings", "method": {"name": "r²SCAN+rVV10", "program": "dft", "known_error": "In our tests on 74 crystals, 83 quadrupole couplings of various elements lay typically 10% from the measured ones, and within 25% four times in five, though small ones can be far off."}, "notes": ["The gradients are for atoms at rest. Vzz is the tensor's principal value of largest size. A coupling is the size of eQVzz/h, for the isotope's tabulated quadrupole moment Q (Stone, IAEA, INDC(NDS)-0833, 2021).", "Spin–orbit coupling is left out, which can move the gradients at and beside Sn, Sb and I. In our tests it moved some heavy elements' by next to nothing, and Bi's in Bi₂Se₃ by over half.", "The remaining notes are on the crystal's structure and ground state.", "The gap of a halide in r²SCAN+rVV10 is typically 25 to 35% too narrow, by our tests.", "With spin–orbit coupling a gap in r²SCAN+rVV10 is usually too narrow, so it needn't be nearer the real one than the gap without."], "caution": "Some of these results are doubtful; see the notes after them.", "structure": {"cell": {"a": 7.959, "c": 7.62}, "sites": [["Rb", "1a", 0, 0, 0], ["Sn", "1d", "1/3", "2/3", 0.5], ["Sb", "1f", "2/3", "1/3", 0.5], ["I", "6l", 0.3796, 0.0128, 0.7389]], "relaxed_in": "r²SCAN+rVV10", "starting_structure": "a calculated one from the Alexandria database"}, "values": {"sites": {"Rb": {"Vzz_1e21_V_per_m2": -0.45, "asymmetry": 0.0, "isotope": "87Rb", "quadrupole_coupling_size_MHz": 1.44, "highest_NQR_line_MHz": 0.722}, "Sn": {"Vzz_1e21_V_per_m2": -0.155, "asymmetry": 0.0}, "Sb": {"Vzz_1e21_V_per_m2": -0.008, "asymmetry": 0.0, "isotope": "121Sb", "quadrupole_coupling_size_MHz": 0.1, "highest_NQR_line_MHz": 0.03}, "I": {"Vzz_1e21_V_per_m2": -31.2, "asymmetry": 0.96, "Vzz_axis": "at 90° to its shortest bond (to Sb)", "isotope": "127I", "quadrupole_coupling_size_MHz": 520, "highest_NQR_line_MHz": 138}}}, "ground_state": {"method": "r²SCAN+rVV10", "program": "dft", "energy_above_hull_meV_per_atom": 49, "magnetic_order": "none"}, "notes_on_the_results": {"notes": ["By Löwdin's projections, I's p orbital along the axis of Vzz holds 1.94 electrons, and the two across it 1.69 each on average. These counts move charge from anions to cations, so they compare only between sites with like neighbours, and to about 0.03 electron. In our tests such counts followed large changes of a gradient, but not always those of about 10%.", "Where the asymmetry is near 1, Vzz's sign and axis say little."]}, "run_times": {"this_property": ["r²SCAN+rVV10 single point with electric field gradients (9 atoms, 5×5×5 k-mesh): 40 s on 4 vCPUs (Intel Xeon).", "r²SCAN+rVV10 single point (9 atoms, 5×5×5 k-mesh): 59 s on 4 vCPUs (Intel Xeon).", "Together these used 6.6 vCPU-minutes."]}}